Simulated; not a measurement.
{"formula": "Ca4P6N12S", "space_group": "I-43m", "property": "electronic permittivity and Born charges", "method": {"name": "HSE06 perturbation theory, with the ions held, on the structure from r²SCAN", "program": "dft", "known_error": "In our tests of HSE06 on 19 crystals without moments, the electronic permittivity was typically 2% from the measured one, and at worst 35% too low."}, "notes": ["The indices and the reflectance, at normal incidence, hold well below the gap and above the vibrations, and the polarisability is by Clausius and Mossotti's relation.", "Tensors have x along a and y in the plane of a and b, and a Born tensor is that of the atom at its site's listed position, with a row for each direction of the field.", "The structure's stability wasn't tested in HSE06.", "The remaining notes are on the crystal's structure and ground state.", "The gap in r²SCAN is typically 20 to 30% too narrow, by our tests."], "structure": {"cell": {"a": 8.662}, "sites": [["Ca", "8c", 0.1802, 0.1802, 0.1802], ["P", "12d", 0.25, 0.5, 0], ["N", "24g", 0.1503, 0.1503, 0.4497], ["S", "2a", 0, 0, 0]], "relaxed_in": "r²SCAN", "starting_structure": "a guess, made by putting other elements into another crystal's structure, and relaxing or resizing it with learned potentials"}, "values": {"electronic_permittivity": 3.64, "refractive_index": 1.91, "principal_refractive_indices": [1.908, 1.908, 1.908], "birefringence": 0.0, "reflectance_below_the_gap": 0.097, "electronic_polarisability_Å3_per_formula_unit": 36.3, "electronic_permittivity_tensor": [[3.64, 0, 0], [0, 3.64, 0], [0, 0, 3.64]], "born_charges_e": [{"site": "Ca", "mean": 2.24, "tensor": [[2.24, -0.07, -0.07], [-0.07, 2.24, -0.07], [-0.07, -0.07, 2.24]]}, {"site": "P", "mean": 4.12, "tensor": [[4.33, 0, 0], [0, 4.01, 0.38], [0, -0.38, 4.01]]}, {"site": "N", "mean": -2.64, "tensor": [[-2.96, 1.21, 0.11], [1.21, -2.96, 0.11], [-0.02, -0.02, -2.0]]}, {"site": "S", "mean": -1.92}]}, "ground_state": {"method": "r²SCAN", "program": "dft", "energy_above_hull_meV_per_atom": 1, "magnetic_order": "none"}, "run_times": {"this_property": ["HSE06 single point (23 atoms, 2×2×2 k-mesh): 10 s on 16 vCPUs (AMD EPYC).", "HSE06 DFPT permittivity and Born charges with their ground state (23 atoms, 2×2×2 k-mesh, further k-points of its own for the field's response): 42 s on 16 vCPUs (AMD EPYC).", "Together these used 14 vCPU-minutes."]}}